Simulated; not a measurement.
{"property": "how strain changes a hop's barrier", "host": "zinc-blende ZnTe", "formula": "ZnTe", "defect": "an interstitial Pt", "symbol": "Pt_i", "method": "Plane-wave PAW DFT, in a supercell of 256 sites with one k-point away from Γ, Gaussian smearing of 0.01 eV and no symmetry, at 0 K and without vibrations, dispersion or spin–orbit coupling. The starts are the lowest form and the highest saddle of the lowest path for long-range travel that a search with elastic bands had found in r²SCAN, without strain and with an older build. r²SCAN relaxed the atoms to 0.005 eV/Å without strain, and to 0.01 at each strain of the series. The saddle, to twice those forces, came from a minimum-mode search that tested its curvature and order once but not its ends, and was mostly followed by relaxations across that mode and our own Newton steps along it. HSE06 and PBEsol each moved the atoms again, without strain. Each method has its own lattice and elastic constants, and its cutoff's middle is 570 eV in r²SCAN, 390 eV in HSE06 and 390 eV in PBEsol. Each relaxed cell was searched for lower electronic states. A strained one starts from the unstrained structure and magnetic order, so another form may come lower under strain. Dipoles come from the stress less the perfect supercell's, averaged over the defect's own symmetry.", "known_error": "This kind missed its check against measurements. The main methods missed five measured migration volumes, all small, by 93% of their mean size on average. Only one was in a host with a gap, germanium, where r²SCAN has the right sign but over twice the size. No saddle's anisotropy was checked. A migration volume can depend on the supercell's size, mostly in oxides and Ge. In r²SCAN a larger supercell changed 13 of 77 migration volumes by over 10% and 0.5 Å³, with a median of 19% among those. Ten of them were among the 32 in oxides, and two among the five in Ge.", "definitions": "Strain and stress are positive in tension. The conventional cell's a lies along x and its b in the plane of x and y, and tensors are listed as xx, yy, zz, yz, xz and xy. The elastic dipole is minus the formation energy's slope in the strain, with the atoms' chemical potentials fixed. The relaxation volume is that energy's slope in the pressure, where 1 Å³ is 6.24 meV/GPa. It's the crystal's change of volume at a fixed number of sites. An atom's listed neighbours are only its nearest, and may leave out bonds that are over about a tenth longer. The barrier is the saddle's energy over the lowest form's, which needn't lie beside it, and leaves out the defect's formation. The migration dipole is the saddle's less the mean over the lowest form's orientations, and a positive migration volume means that pressure raises the barrier. Under biaxial strain the crystal is a film on the named plane with a free face, and under uniaxial stress a bar along the named direction with free sides, both by linear elasticity. Slopes are for the printed orientation under each equivalent plane or direction. The series takes at each sign the one that lowers the energy most, as if the defect could turn, and does so for the form and the saddle separately, so it gives the easiest copy of this hop, which needn't be enough for long-range travel. The barrier's slopes hold only while a strain splits the lowest form's orientations by less than kT.", "notes": ["This charge needn't be the stable one at a given Fermi level."], "host_crystal": {"space_group": "F-43m", "a_b_c_Å": {"r²SCAN": [6.114, 6.114, 6.114], "HSE06": [6.146, 6.146, 6.146], "PBEsol": [6.066, 6.066, 6.066]}, "volume_per_atom_Å3": {"r²SCAN": 28.57, "HSE06": 29.02, "PBEsol": 27.9}, "bulk_modulus_GPa": {"r²SCAN": 50, "HSE06": 48, "PBEsol": 50}, "elastic_constants_in_r²SCAN_GPa": {"C11": 72, "C12": 39, "C44": 34}, "band_gap_eV": {"r²SCAN": 1.8, "HSE06": 2.16, "PBEsol": 1.24}, "gap_under_pressure_meV_per_GPa": {"r²SCAN": 100.9, "HSE06": 109.3, "PBEsol": 94.1}}, "lowest_form": {"charge": 0, "net_spin_μB": 0, "structure_in_r²SCAN": {"point_group_within_0.04_Å": "3m", "in_words": "One Pt lies between the sites, with 3 Zn at 2.56 Å and 3 Te at 2.70 Å.", "nearest_atoms_Å": ["Pt 0.00 0.00 0.00", "Zn 0.74 -2.33 0.74", "Zn -2.33 0.74 0.74", "Zn 0.74 0.74 -2.33", "Te 2.45 -0.80 -0.80", "Te -0.80 2.45 -0.81", "Te -0.80 -0.81 2.45"]}, "Bader_charges_and_volumes_in_r²SCAN": "Pt -0.60 e and 24.8 Å³; the perfect host's Te -0.61 e and 40.1 Å³; the perfect host's Zn +0.61 e and 17.0 Å³", "elastic_dipole_eV": {"r²SCAN": [4.1, 4.1, 4.1, 0.8, 0.8, 0.8], "HSE06": [3.8, 3.8, 3.8, 0.8, 0.8, 0.8], "PBEsol": [4.1, 4.1, 4.1, 0.8, 0.8, 0.8]}, "relaxation_volume_Å3": {"r²SCAN": 13.3, "HSE06": 12.7, "PBEsol": 13.0}}, "saddle": {"charge": 0, "net_spin_μB": 0, "structure_in_r²SCAN": {"point_group_within_0.04_Å": "m", "in_words": "One Pt lies between the sites, with 1 Zn at 2.45 Å, 1 Zn at 2.61 Å, 1 Te at 2.68 Å, 2 Zn at 2.83 Å and 2 Te at 2.97 Å.", "nearest_atoms_Å": ["Pt 0.00 0.00 0.00", "Zn -1.53 1.53 1.15", "Zn 1.71 -1.71 0.98", "Te 0.18 -0.18 2.67", "Zn -1.24 -1.63 -1.95", "Zn 1.63 1.24 -1.95", "Te -2.92 -0.15 -0.50", "Te 0.15 2.92 -0.51"]}, "Bader_charges_and_volumes_in_r²SCAN": "Pt -0.52 e and 23.6 Å³", "elastic_dipole_eV": {"r²SCAN": [3.2, 3.2, 3.5, 0.6, -0.6, -1.0], "HSE06": [2.8, 2.8, 3.3, 0.7, -0.7, -0.9], "PBEsol": [2.9, 2.9, 3.2, 0.8, -0.8, -1.0]}, "relaxation_volume_Å3": {"r²SCAN": 10.7, "HSE06": 10.0, "PBEsol": 9.5}}, "hop": {"largest_moves_between_its_ends": "Pt by (-1.6, -1.6, 0.0) Å", "barrier_eV": {"r²SCAN": 0.57, "HSE06": 0.56, "PBEsol": 0.43}, "migration_dipole_eV": {"r²SCAN": [-0.9, -0.9, -0.6, 0.6, -0.6, -1.0], "HSE06": [-0.9, -0.9, -0.5, 0.7, -0.7, -0.9], "PBEsol": [-1.2, -1.2, -0.9, 0.8, -0.8, -1.0]}, "migration_volume_Å3": {"r²SCAN": -2.6, "HSE06": -2.6, "PBEsol": -3.5}, "slopes_of_the_barrier": {"meV_per_%_of_biaxial_strain": {"(0 0 1)": {"r²SCAN": 11, "HSE06": 14, "PBEsol": 14}, "(0 1 0), (1 0 0)": {"r²SCAN": 6, "HSE06": 4, "PBEsol": 8}}, "meV_per_%_of_strain_under_uniaxial_stress": {"[1 1 0]": {"r²SCAN": 16, "HSE06": 16, "PBEsol": 17}, "[1 -1 0], [1 0 -1], [0 1 1]": {"r²SCAN": -4, "HSE06": -4, "PBEsol": -4}, "[0 1 -1], [1 0 1]": {"r²SCAN": 9, "HSE06": 9, "PBEsol": 12}}}, "classical_rates_with_an_assumed_prefactor_of_1e13_per_s": {"at_400_°C": {"log10_of_hops_per_s": {"r²SCAN": 8.7, "HSE06": 8.8, "PBEsol": 9.8}, "factor_at_1_GPa_of_pressure": {"r²SCAN": 1.3, "HSE06": 1.3, "PBEsol": 1.5}, "range_of_the_methods_in_decades": 1.0}}}, "agreement_of_the_methods": "Each of the defect's volumes and slopes has 3 methods. Of the 6 that aren't close to zero, they agree on every sign, and their range is a median 16% of the largest size.", "series_in_r²SCAN": {"hydrostatic_pressure": {"volume_change_%": [-1.5, 0.0, 1.5], "pressure_GPa": [0.77, 0.0, -0.72], "lowest_form": {"change_in_formation_energy_meV": [64, 0, -60], "mean_distance_from_Pt_to_its_3_nearest_Zn_Å": [2.549, 2.556, 2.563]}, "saddle": {"change_in_formation_energy_meV": [51, 0, -48], "mean_distance_from_Pt_to_its_2_nearest_Zn_Å": [2.528, 2.529, 2.532]}, "barrier_eV": [0.559, 0.572, 0.583]}, "biaxial_strain_on_(0 0 1)_unless_another_is_named": {"strain_%": [-2.0, -1.0, 0.0, 1.0, 2.0], "stress_GPa": [-1.47, -0.71, 0.0, 0.66, 1.27], "volume_change_per_unit_strain": 0.91, "lowest_form": {"change_in_formation_energy_meV": [79, 39, 0, -37, -72], "mean_distance_from_Pt_to_its_3_nearest_Zn_Å": [2.548, 2.552, 2.556, 2.56, 2.564]}, "saddle": {"plane": ["(0 0 1)", "(0 0 1)", null, "(0 1 0)", "(0 1 0)"], "change_in_formation_energy_meV": [38, 22, 0, -50, -149], "mean_distance_from_Pt_to_its_2_nearest_Zn_Å": [2.507, 2.517, 2.529, 2.519, 2.549]}, "barrier_eV": [0.53, 0.555, 0.572, 0.558, 0.494]}, "uniaxial_stress_along_[1 1 0]_unless_another_is_named": {"strain_%": [-1.0, 0.0, 1.0], "stress_GPa": [-0.7, 0.0, 0.66], "volume_change_per_unit_strain": 0.45, "lowest_form": {"direction": ["[1 -1 0]", null, "[1 1 0]"], "change_in_formation_energy_meV": [11, 0, -28], "mean_distance_from_Pt_to_its_3_nearest_Zn_Å": [2.552, 2.556, 2.556]}, "saddle": {"direction": ["[1 1 0]", null, "[1 -1 0]"], "change_in_formation_energy_meV": [1, 0, -25], "mean_distance_from_Pt_to_its_2_nearest_Zn_Å": [2.531, 2.529, 2.547]}, "barrier_eV": [0.562, 0.572, 0.575]}}, "run_times": ["r²SCAN relaxation and search for lower states of the perfect supercell, in the DFT code (256 atoms): 479 s on 32 vCPUs (AMD EPYC).", "r²SCAN relaxation and search for lower states, in the DFT code (257 atoms): 1,825 s on 32 vCPUs (AMD EPYC 9755).", "r²SCAN relaxations and searches for lower states under strain of the perfect supercell, in the DFT code, 5 runs (256 atoms): 1,371 to 4,077 s each on 32 vCPUs (AMD EPYC, Intel Xeon).", "r²SCAN relaxations and searches for lower states under strain, in the DFT code, in which at least one calculation stopped for want of memory (257 atoms): 1,684 s on 32 vCPUs (AMD EPYC 9755).", "r²SCAN relaxations and searches for lower states under strain, in the DFT code (257 atoms): 6,810 s on 32 vCPUs (AMD EPYC).", "r²SCAN saddle search and search for lower states, in the DFT code (257 atoms): 6,566 s on 32 vCPUs (AMD EPYC 9755).", "r²SCAN saddle searches and searches for lower states under strain, in the DFT code, in which at least one calculation stopped for want of memory (257 atoms): 2,664 s on 32 vCPUs (Intel Xeon 6975P-C).", "r²SCAN saddle searches and searches for lower states under strain, in the DFT code (257 atoms): 7,689 s on 32 vCPUs (AMD EPYC).", "HSE06 relaxation and search for lower states of the perfect supercell, in the DFT code (256 atoms): 110 s on one H100.", "HSE06 relaxation and search for lower states, in the DFT code (257 atoms): 123 s on one H100.", "HSE06 saddle search and search for lower states, in the DFT code (257 atoms): 134 s on one H100.", "PBEsol relaxation and search for lower states of the perfect supercell, in the DFT code (256 atoms): 418 s on 32 vCPUs (AMD EPYC 9755).", "PBEsol relaxation and search for lower states, in the DFT code (257 atoms): 479 s on 32 vCPUs (AMD EPYC 9755).", "PBEsol saddle search and search for lower states, in the DFT code (257 atoms): 431 s on 32 vCPUs (Intel Xeon 6975P-C)."]}